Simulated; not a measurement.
{"formula": "Sr2Cu3O4Cl2", "space_group": "I4/mmm", "property": "surface energy and band edges", "of": {"face": "(1 0 3)", "termination": "half a plane of Cu, with O2Cl at 0.83 Å beneath it as cut"}, "method": {"name": "r²SCAN on a slab, with HSE06 for the band edges that are marked so", "program": "dft", "known_error": "Magnets with a gap are untested, and on ten faces of other crystals ionisation energies were on average 0.8 eV too low in r²SCAN and 0.4 eV off in HSE06, and up to 1.7 and 1.1 too low."}, "notes": ["The slab was started in the crystal's magnetic order, and no other was tried at the face.", "The moments are sizes, for each element's outermost atoms, however deep those lie. Each is within a sphere whose radius is about 0.4 of its atom's shortest bond, so a change in that bond at the face changes the value by that alone.", "The cut leaves half of one plane on each side, and a face that ends in a whole plane can have very different values.", "The cut breaks 7.1 Sr–O (2.60 Å), 5.3 Cu–Cl (3.19 Å), 3.5 Cu–O (1.92 Å) and 3.5 Sr–Cl (3.07 Å) bonds per nm², for the two new faces together.", "The slab's atoms weren't shaken in DFT, so any distortion that orders the orbitals at the face may have been missed. In our tests with a U on six faces whose ions have a choice of orbitals, shaking lowered two surface energies, by 12 and 23%.", "The slab is bare and stoichiometric. A learned potential (PET-OMat) chose its cut and starting positions, from which r²SCAN relaxed it, with its middle held. A reconstruction may have been missed.", "The remaining notes are on the crystal's structure and ground state.", "r²SCAN can choose the wrong magnetic order, or give one to a crystal that really has none."], "caution": "The crystal's structure or ground state is in some doubt; see the notes after the results.", "values": {"surface_energy_J_per_m2": 0.68, "ionisation_energy_eV": 4.26, "electron_affinity_eV": 4.08, "ionisation_energy_hse06_eV": 5.41, "electron_affinity_hse06_eV": 2.94, "gap_at_face_eV": 0.18, "tensile_surface_stress_averaged_over_directions_N_per_m": 0.3, "outer_atoms_move_out_from_slab_middle_A": {"Cu": 0.15}, "moment_within_spheres_of_topmost_atoms_μB": {"Cu": 0.05}, "their_moment_within_spheres_in_the_crystal_μB": {"Cu": 0.52}}, "structure": {"cell": {"a": 5.442, "c": 12.76}, "sites": [["Sr", "4e", 0, 0, 0.3622], ["Cu", "2a", 0, 0, 0], ["Cu", "4c", 0, 0.5, 0], ["O", "8h", 0.2515, 0.2515, 0], ["Cl", "4d", 0, 0.5, 0.25]], "relaxed_in": "r²SCAN", "starting_structure": "a measured one from the Crystallography Open Database", "slab": {"atoms": 132, "thickness_A": 20.1, "surface_cell": {"a": 10.71, "b": 10.89, "gamma": 75.3}}}, "ground_state": {"method": "r²SCAN", "program": "dft", "energy_above_hull_meV_per_atom": 23, "magnetic_order": "ferrimagnetic", "kind_of_order_is_decided_in_this_method": false}, "notes_on_the_results": {"notes": ["Another cut of this face gives 0.7 J/m², as the mean of its two sides.", "The remaining notes are on the crystal's structure and ground state.", "The magnetic order is undecided, since the lowest states are too close to rank with confidence.", "Without a U, the gap in r²SCAN of a compound with moments on an open d shell can be several times too narrow."]}, "run_times": {"this_property": ["The learned potential PET-OMat, first guess at the structure, which DFT may not use (11 atoms): 9 s on 4 vCPUs (AMD EPYC).", "The learned potential PET-OMat, screening and relaxations of candidate slabs, 3 runs (at most 96 atoms): from 96 s (1 face) to 4.7 min (12 faces) on 16 vCPUs (AMD EPYC), summing to 9.6 min.", "r²SCAN relaxation in a fixed cell, 10 runs (spin-polarised, cell with vacuum): from 25 s (22 atoms, 25 k-points, 4 steps) to 7.2 min (66 atoms, 28 k-points, 5 steps) on 16 vCPUs (AMD EPYC), summing to 33 min.", "r²SCAN single point, 18 runs (spin-polarised): from 22 s (22 atoms, 99 k-points) to 9.6 min (66 atoms, 60 k-points, cell with vacuum) on 16 vCPUs, summing to 64 min.", "r²SCAN single point, 4 runs (spin-polarised): from 27 s (11 atoms, 6×6×6 k-mesh) to 43 s (11 atoms, 176 k-points) on 4 vCPUs (AMD EPYC), summing to 2.6 min.", "r²SCAN single point with band energies, 3 runs (spin-polarised, cell with vacuum): from 75 s (33 atoms, 36 k-points, bands at 28 k-points) to 9.8 min (66 atoms, 60 k-points, bands at 18 k-points) on 16 vCPUs (AMD EPYC), summing to 19 min.", "r²SCAN single point with band energies, 2 runs (11 atoms, bands at 1 k-point, spin-polarised): 9 s (48 k-points) and 18 s (128 k-points) on 4 vCPUs (AMD EPYC).", "HSE06 single point with band energies (11 atoms, 48 k-points, bands at 1 k-point, spin-polarised): 23 s on 16 vCPUs (AMD EPYC).", "HSE06 single point, 4 runs (spin-polarised, cell with vacuum): from 58 s (22 atoms, 9 k-points) to 16 min (88 atoms, 4 k-points) on 16 vCPUs (AMD EPYC), summing to 28 min.", "Together these used 41 vCPU-hours.", "These runs were for 4 cuts of its faces together."]}}